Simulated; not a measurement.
{"formula": "KNaTeO3·3H2O", "space_group": "P31c", "property": "refractive index and optical absorption", "method": {"name": "r²SCAN by independent particles, moved to HSE06's gap, without excitons, local fields, phonons or spin–orbit coupling", "program": "dft", "known_error": "In our tests on 54 crystals with direct gaps over 1.2 eV, it missed the refractive index measured below the gap by 3% on average, while Abbe numbers were about a quarter too high, and absorption near the edge was often only half the measured."}, "notes": ["If p, d or f levels of Te form a band edge, spin–orbit coupling mixes them, which can brighten a weak or forbidden transition, though not one that parity forbids, and can shrink the spread between polarisations.", "The remaining notes are on the crystal's structure and ground state.", "The gap in r²SCAN is typically 20 to 30% too narrow, by our tests."], "structure": {"cell": {"a": 6.518, "c": 8.863}, "sites": [["K", "2b", "1/3", "2/3", 0], ["Na", "2b", "1/3", "2/3", 0.4283], ["H", "6c", 0.0232, 0.4319, 0.707], ["H", "6c", 0.0565, 0.6829, 0.6971], ["Te", "2a", 0, 0, 0.4694], ["O", "6c", 0.0049, 0.5491, 0.2648], ["O", "6c", 0.0937, 0.2888, 0.5657]], "relaxed_in": "r²SCAN", "starting_structure": "a measured one from the Crystallography Open Database"}, "values": {"refractive_index_at_long_wavelengths": 1.65, "electronic_permittivity": 2.73, "refractive_index_at_589_nm": 1.68, "refractive_index_at_589_nm_by_polarisation": {"across c": 1.7, "along c": 1.62}, "birefringence_at_long_wavelengths": 0.071, "birefringence_at_589_nm": 0.079, "abbe_number": 39, "onset_of_direct_absorption_at_1_per_μm_eV": 5.89, "onset_above_band_gap_eV": 0.43, "onset_of_direct_absorption_at_10_per_μm_eV": 6.04, "direct_absorption_at_589_nm_per_μm": 0, "efficiency_of_an_ideal_solar_cell_0.5_μm_thick_by_direct_absorption_percent": 0.0}, "ground_state": {"method": "r²SCAN", "program": "dft", "energy_above_hull_meV_per_atom": 0, "magnetic_order": "none"}, "notes_on_the_results": {"notes": ["Every transition is moved up by 0.90 eV, which makes the least direct gap 5.48 eV, as in HSE06. That is also its band gap, to within 0.02 eV.", "The transition across r²SCAN's least direct gap, at M, is forbidden or nearly so: its Kane energy 2|p|²/m is under 0.01 eV. The first transition at that point whose mean Kane energy is 1 eV or more lies 0.61 eV higher.", "Direct absorption that is under 1 per μm, but can still matter in a thick piece, begins at the least direct gap of 5.48 eV.", "Some polarisation reaches 1 per μm at 5.86 eV, and at 6.05 eV all of them do, a spread of 0.19 eV. By axis, it is first reached at 5.86 eV across c and 6.05 eV along c.", "Up to 12 eV, the mean ε₂, smoothed, has peaks of 3.7 at 6.3 eV, 2.4 at 9.3 eV and 2.6 at 10.8 eV.", "The onsets share the error of HSE06's gap. In our tests on crystals other than halides to which it gave 4 to 6 eV, HSE06 missed 14 measured band gaps by 0.4 eV on average, nearly always too narrow, and 28 edges of absorption by as much, either way."]}, "run_times": {"this_property": ["HSE06 single point with band energies (30 atoms, 3×3×3 k-mesh, bands at 4 k-points): 38 s on 16 vCPUs (AMD EPYC).", "r²SCAN single point with independent-particle optics, 2 runs (30 atoms, 81 k-points): 29 s (1 k-point for the optics, 51 empty bands) and 8.6 min (77 empty bands) on 4 vCPUs (AMD EPYC).", "Together these used 46 vCPU-minutes."]}}